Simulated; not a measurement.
{"material": "amorphous Ge₁₅Te₄₆Se₃₉", "nominal_atomic_percent": {"Ge": 15.0, "Se": 39.0, "Te": 46.0}, "how_its_cells_were_made": "A learned potential (a NEP) cooled 6 melts of about 100 atoms (starting temperature 1200 K) at 0.7 K/ps, under 0.3 GPa, and another, PET-MAD, annealed them. VASP, in r²SCAN+rVV10 without spin, then relaxed each glass's atoms and volume at 0 K. The melts were cooled under a load, which was chosen to bring six trial glasses near their measured densities. So fast a quench leaves more disorder than a real glass has, and the composition may really crystallise or unmix.", "cell": "Number 6 of 6. One cell's values scatter about the glass's.", "atoms_in_the_cell": {"Ge": 15, "Se": 39, "Te": 46}, "structure": {"method": "A learned potential's quench, last relaxed in r²SCAN+rVV10 by our DFT code.", "cubic_cell_side_angstrom": 14.928, "positions_angstrom": {"Ge": [[4.22, 4.57, 10.73], [13.62, 13.29, 14.62], [3.87, 9.66, 1.79], [14.04, 12.46, 8.89], [3.91, 4.52, 7.58], [12.01, 6.95, 5.62], [9.41, 9.66, 5.28], [12.34, 10.16, 9.83], [10.7, 0.53, 14.55], [6.23, 3.13, 13.57], [8.06, 0.68, 11.81], [12.48, 6.67, 9.32], [6.2, 10.13, 13.96], [10.88, 12.0, 1.24], [1.03, 9.21, 0.43]], "Se": [[4.35, 2.63, 12.11], [5.83, 4.89, 8.99], [8.01, 7.78, 5.5], [7.27, 3.22, 6.22], [4.7, 8.84, 3.8], [13.97, 13.33, 2.08], [14.0, 8.43, 9.9], [13.08, 0.68, 14.34], [10.22, 14.75, 12.31], [0.16, 10.12, 13.33], [9.2, 11.25, 7.07], [9.44, 3.26, 7.08], [1.8, 10.86, 2.0], [9.81, 14.12, 1.4], [6.94, 0.86, 13.88], [14.29, 7.74, 1.28], [12.81, 12.2, 10.92], [10.58, 9.1, 11.03], [9.77, 2.52, 0.46], [1.83, 0.13, 11.05], [10.78, 7.08, 7.68], [11.65, 9.11, 4.64], [5.63, 11.22, 1.14], [11.89, 3.04, 9.26], [4.41, 1.26, 8.69], [11.88, 11.79, 14.05], [5.7, 4.15, 0.66], [14.25, 14.66, 8.03], [7.93, 4.23, 12.36], [12.58, 11.02, 7.6], [3.12, 8.04, 0.21], [7.89, 2.67, 10.5], [2.3, 4.32, 9.33], [3.98, 6.48, 12.08], [7.22, 13.96, 10.28], [8.71, 11.27, 3.65], [12.6, 11.58, 2.83], [9.17, 10.4, 1.51], [1.25, 11.51, 9.42]], "Te": [[13.09, 7.14, 13.95], [10.15, 7.28, 2.27], [6.56, 7.64, 14.73], [0.01, 3.44, 13.13], [1.55, 10.1, 6.36], [4.17, 12.7, 4.19], [1.2, 4.3, 2.37], [0.63, 8.53, 4.26], [2.07, 14.2, 5.38], [7.19, 7.8, 2.99], [6.66, 11.56, 6.63], [14.47, 1.09, 10.15], [2.73, 13.67, 9.17], [13.85, 4.56, 8.74], [12.84, 2.94, 5.68], [6.12, 7.71, 11.36], [0.72, 2.67, 5.94], [0.82, 12.57, 13.32], [1.25, 1.57, 3.41], [5.36, 8.23, 8.74], [6.96, 0.57, 8.26], [7.06, 3.68, 3.6], [8.35, 10.35, 10.55], [6.27, 14.42, 4.45], [10.08, 0.73, 7.24], [8.17, 11.59, 12.99], [0.25, 6.08, 12.48], [2.39, 3.46, 14.86], [4.02, 13.74, 0.67], [4.0, 2.21, 6.31], [5.83, 1.41, 2.39], [11.03, 6.1, 11.44], [10.06, 0.13, 4.57], [14.58, 6.56, 5.9], [3.81, 6.38, 5.76], [11.61, 4.3, 14.92], [4.06, 10.75, 12.5], [5.41, 11.01, 9.04], [11.8, 3.45, 11.93], [4.67, 13.39, 12.9], [9.33, 6.11, 14.79], [4.11, 4.56, 3.75], [12.71, 0.84, 3.86], [0.09, 12.24, 5.5], [11.23, 5.14, 3.88], [1.89, 0.63, 0.17]]}}, "density": {"method": "The volume that VASP's r²SCAN+rVV10 gave after the learned potential's quench.", "known_error": "It was about 4% under the measured density in 32 chalcogenide glasses and films.", "g_per_cm3": 5.01}, "thermal_conductivity": {"method": "Calculated by the harmonic theory of Allen and Feldman, in r²SCAN+rVV10 without spin, by our plane-wave PAW DFT code. That relaxed the cell's atoms again at its volume, to 0.003 eV/Å, and found its force constants by perturbation theory, at 300 eV and Γ. They were interpolated to 4×4×4 wavevectors, with the long-ranged forces of the Born charges. A mode's diffusivity sums its couplings to the others by the heat flux, and we gave that sum's delta function a Gaussian's standard deviation of 0.31 meV, which is four spacings of the lower half of the modes. The modes have Bose–Einstein statistics, and the structure is frozen at every temperature. Anharmonicity, the long free paths of sound waves, any electrons' heat and a film's interfaces are left out.", "known_error": "It usually reads low, and it failed its check on changes. For about 35 chalcogenide glasses and films at room temperature, it gave a median of about 0.75 of the measured value, and 0.6 to 1.15 for eight in ten. Most bulk selenides read about 0.7, as did Ge₂Sb₂Te₅, the best-measured film, while one laboratory's films and two Te-rich glasses mostly read high. It followed the changes among bulk Ge–Ga–Se glasses, but among like tellurides it did worse than assuming none. Other temperatures are unchecked, and many such glasses soften or crystallise below 600 K.", "at_300_k_w_per_m_k": 0.131, "along_x_y_and_z_at_300_k_w_per_m_k": [0.129, 0.126, 0.137], "by_temperature_w_per_m_k": {"100 K": 0.123, "150 K": 0.128, "200 K": 0.129, "250 K": 0.13, "300 K": 0.131, "400 K": 0.131, "500 K": 0.131, "600 K": 0.132}}, "dielectric_response": {"method": "Perturbation theory in r²SCAN+rVV10 by our DFT code, on one shifted k-point, with the ions' part from the harmonic modes at Γ. One soft mode can dominate that part in a cell.", "known_error": "These weren't checked against measurements, and defect levels in a quenched cell's gap can inflate them. In 99 chalcogenide cells the electronic constant was a median 6% above that of a method in VASP, and the static one 9%. In this cell, the program warned that the k-points may be too few for this response.", "electronic_dielectric_constant": 12.0, "static_dielectric_constant": 22.6, "mean_born_charges_e": {"Ge": 2.56, "Se": -1.46, "Te": 0.4}}, "run_times": ["r²SCAN+rVV10 relaxation, perturbation theory with a field and Allen–Feldman sums in our DFT code (100 atoms): 2,809 s on 16 vCPUs (AMD EPYC)."]}